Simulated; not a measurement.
{"material": "Fm-3m Pb(100) on Pm-3n V₃Ge(100)", "family": "joints between two conductors", "design": {"substrate": "V3Ge", "film": "Pb", "fit": 1}, "method": "One abrupt interface between two stoichiometric slabs in vacuum, at 0 K, with the film strained to the substrate. Indices are on the axes of each space group's standard setting. Each crystal was relaxed beforehand in r²SCAN+rVV10 in VASP. The learned potential PET-MAD ranked its faces and endings, and with D3 chose the arrangement, and but for magnetic metals and some other magnets set the film's thinning and inner displacements and each slab's far face, which DFT holds as they are. r²SCAN+rVV10 in our DFT code (PAW, 480 eV, dipole correction) relaxed up to 6 Å on each side of the interface, and the same atoms of each slab alone, for up to three pairs of endings. The values are those of the pair with the highest work of separation less the cost of its two cuts, which is the potential's less what the bare slabs gain in DFT.", "check_against_measurements": {"summary": "The works were compared with published values for 30 pairs. The 6 pairs of solid elements, whose values rest on estimated surface energies, were 0.27 J/m² off (root mean square), but the 24 of a metal on a carbide, nitride or boride, mostly measured as liquid drops and then raised by 28% (the median by which the solid metals' calculated surface energies exceed their liquids' measured surface tensions), were 1.3 J/m² too high on average, and their differences hardly beat predicting none (1.15 against 1.26 J/m²). The work functions of 41 faces, nearly all of elements, were 0.31 eV off, and 0.11 eV too low on average. Works between other compounds, and the distance, are unchecked. About a fifth of the library was added after this comparison: most of its magnets, ordered alloys and semimetals, every crystal of over 24 atoms, and those with Pr, Nd or a noble gas.", "properties": {"work of separation": {"bar": "missed, with an error in a change of 1.18 J/m², against a bar of 0.45 and 1.44 for predicting no change", "least_change_taken_as_resolved": "1.45 J/m²"}, "contact potential": {"bar": "missed, with an error in a change of 0.41 eV, against a bar of 0.30 and 0.82 for predicting no change", "least_change_taken_as_resolved": "0.45 eV"}}}, "warnings": ["V₃Ge is taken to have no magnetic order, and so has no spin here, whether or not r²SCAN would give it a moment.", "Nothing tests how far the two crystals would react in time, or whether this interface could be grown. Other faces, endings or oxygen contents can give very different values."], "substrate": {"formula": "V3Ge", "space_group": "Pm-3n", "lattice_lengths_A": [4.73, 4.73, 4.73], "face": "(100)", "cells_in_the_ending": 1, "outer_planes_before_relaxing": "V, V₂Ge at 1.2 Å, V at 2.4 Å", "on_the_relaxed_bare_face": "each element's outermost atom lies at a depth of 0.0 Å for V and 1.0 Å for Ge", "bare_work_function_eV": 3.75}, "film": {"formula": "Pb", "space_group": "Fm-3m", "lattice_lengths_A": [4.963, 4.963, 4.963], "face": "(100)", "cells_in_the_ending": 1, "outer_planes_before_relaxing": "Pb, Pb at 2.5 Å", "note": "The lattice lengths are the unstrained crystal's, and the bare levels the strained film's.", "bare_work_function_eV": 3.8}, "fit": "2 cells of Pb(100) on 1 of V₃Ge(100), with [010] along [010], in 22.4 Å² and 30 atoms; the film is strained by −4.7% and −4.7% in the plane and +8.0% along its normal", "values": {"work_of_separation_J_per_m2": 2.24, "shortest_distance_across_A": 2.78, "contact_potential_eV": 0.06}, "standard_errors": {"work_of_separation_J_per_m2": 0.02, "contact_potential_eV": 0.22, "shortest_distance_across_A": 0.09}, "definitions": {"work_of_separation_J_per_m2": "The energy to part the interface into two relaxed slabs, with the film still strained.", "shortest_distance_across_A": "The shortest distance between an atom of the substrate and one of the film.", "contact_potential_eV": "The film's work function less the substrate's, on the bare faces that join.", "standard_errors": "Rough allowances for tied endings, a field in a slab, charge in r²SCAN's bands or a semimetal's gap on the k-mesh. They aren't statistical, and leave out the method's own error."}, "search": ["the learned potential PET-MAD, with D3's dispersion, relaxed 32 placings of 2 pairs of endings, and has a work of separation of 2.32 J/m² for this one", "V₃Ge ends, before relaxing and in one cell of its face, in V, V₂Ge at 1.2 Å, V at 2.4 Å"], "other_endings": ["in the same DFT with V₃Ge ending in V₂Ge, V at 1.2 Å, V₂Ge at 2.4 Å, which ranks 0.02 J/m² behind: contact potential −0.39 eV and work of separation 2.20 J/m², with a bare work function of 4.20 eV for V₃Ge and Pb–V nearest across (its joined cell's furthest atom, of Pb, moved 0.40 Å)", "another pair of endings ties with the first, in this ranking or in the potential's alone, so its values could have come first"], "bonding": "shortest distance across 2.78 Å (Pb–V, the film's atom first); contacts within 1.17 times their covalent radii and 0.7 Å of both atoms' shortest: Pb–V 26.8 per nm² at 2.78–3.05 Å, Pb–Ge 4.5 per nm² at 3.00 Å", "structure": {"cell_A": [[4.73, 0.0, 0.0], [0.0, 4.73, 0.0], [0.0, 0.0, 38.4]], "symbols": "V V Ge V V V Ge V V V Ge V V V Ge V V V Ge V Pb Pb Pb Pb Pb Pb Pb Pb Pb Pb", "substrate_atoms": 20, "positions_from_the_learned_potential_A": [[1.03, 4.73, 7.73], [3.69, 4.73, 7.73], [2.36, 2.37, 7.66], [4.73, 2.37, 8.7], [2.36, 1.18, 9.99], [2.36, 3.55, 9.99], [4.73, 4.73, 10.06], [0.0, 2.37, 11.15], [1.18, 0.0, 12.35], [3.55, 0.0, 12.35], [2.36, 2.36, 12.35], [0.0, 2.36, 13.52], [2.36, 1.18, 14.7], [2.36, 3.55, 14.7], [4.73, 4.73, 14.68], [4.72, 2.36, 15.96], [1.12, 0.0, 17.03], [3.61, 0.01, 17.03], [2.36, 2.36, 17.03], [4.73, 2.48, 18.21], [2.17, 2.68, 30.74], [2.17, 0.32, 28.16], [2.17, 2.68, 25.35], [2.14, 0.3, 22.65], [2.36, 2.7, 20.02], [4.54, 0.31, 30.74], [4.53, 2.68, 28.16], [4.54, 0.32, 25.35], [4.52, 2.67, 22.87], [4.72, 0.2, 19.84]], "relaxed_positions_A": [[1.03, 4.73, 7.73], [3.69, 4.73, 7.73], [2.36, 2.37, 7.66], [4.73, 2.37, 8.7], [2.36, 1.18, 9.99], [2.36, 3.55, 9.99], [4.73, 4.73, 10.06], [0.0, 2.37, 11.15], [1.18, 0.0, 12.35], [3.55, 0.0, 12.35], [2.36, 2.36, 12.35], [-0.0, 2.37, 13.53], [2.36, 1.18, 14.69], [2.36, 3.53, 14.72], [4.73, 4.71, 14.69], [4.73, 2.32, 15.96], [1.14, -0.02, 17.04], [3.59, -0.02, 17.05], [2.36, 2.33, 17.04], [4.72, 2.67, 18.26], [2.21, 2.69, 30.69], [2.21, 0.32, 28.12], [2.21, 2.69, 25.31], [2.18, 0.29, 22.72], [2.34, 2.96, 19.98], [4.58, 0.32, 30.69], [4.58, 2.69, 28.12], [4.58, 0.32, 25.31], [4.54, 2.63, 22.77], [4.71, 0.39, 19.84]], "largest_force_eV_per_A": 0.04}, "run_times": ["structure search with the learned potential PET-MAD and D3 (30 atoms): 137 s on 16 vCPUs (AMD EPYC).", "r²SCAN+rVV10 relaxation of a slab in our DFT code, 5 runs (10 to 30 atoms): 18 to 70 s each on 16 vCPUs (AMD EPYC).", "r²SCAN+rVV10 single point of a slab in our DFT code, 5 runs (10 to 30 atoms): 17 to 69 s each on 16 vCPUs (AMD EPYC)."]}